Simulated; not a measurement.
{"series": "Guests put into the same voids of amorphous Ni₅₅W₄₅, in which only the guest changes", "guest": "Na", "host": "amorphous Ni₅₅W₄₅", "what": "One extra Na atom, put in turn into each cell's roomiest void and the roomiest that lies 4.5 Å or more from that, and the lowest way that was found out of the place in which it comes to rest. That can be the site of a host atom, which it has pushed away. These are single hops, often uphill or with neighbours moving too, and not a path across the film.", "method": "Plane-wave PAW DFT in our DFT code, in neutral cells at the host's own lattice, with a Gaussian smearing of 0.1 eV and no vibrational terms. r²SCAN relaxed the atoms to about 0.025 eV/Å, and ran climbing-image elastic bands to 0.06, at the one k-point (¼, ¼, ¼) and without the program's default test that a top has only one unstable direction. Its energies are single points with a search for lower electronic states, on a shifted 2×2×2 mesh, with a smooth cutoff centred on 510 eV, and are extrapolated to no smearing. PBEsol and RPBE have the same structures, scaled to the host's volume in that functional, with no relaxation or search of their own, so a very low barrier can come out negative. They start from r²SCAN's state, or for a foreign guest from V to Ni afresh, with a moment on it.", "search": "The learned potential PET-MAD-S 1.6 let the guest fall, up to six times, to any lower state that it found within 2 Å or behind a barrier under 0.3 eV. It then pulled it in up to 16 directions until it rested in a well 2 Å or more away, and relaxed up to six of those paths. r²SCAN ran up to four of the lowest. From r²SCAN's start, another learned potential then made bands to up to 32 points around the guest, and r²SCAN ran up to three of the lowest. Where r²SCAN met a lower start, both searches proposed again from there, for up to six rounds in all. r²SCAN's lowest band from the last start that moves the guest 1.8 Å or more is given, with any that ends in a well preferred.", "definitions": "The solution energy is the cell's with the guest, less the host's and that of an atom of the guest's element. Where the host relaxed to a lower state once the guest was taken out, that state is the reference (host_settled_by_eV). The barrier is the path's top over its start, and the top over the element is the sum of those two. Any settling of the glass along the path counts in its top and end. An element's reference is its crystal, relaxed in each functional: body-centred cubic Na. A rate is (kT/h) exp(−barrier/kT), with that prefactor assumed, for a guest that is already at the start. It ignores the hop back, and so is no rate of diffusion. Neighbours lie within 0.45 Å of the sum of the two covalent radii. Charges and volumes are Bader's, and are null where the program warned of unstable basins at or beside the guest, and for Be, whose charges proved erratic. Moments are Hirshfeld's, and in a host that is otherwise no magnet a small one on the cell alone may be an artefact. atoms_near lists those within 3.6 Å of the guest, by their x, y and z from it in Å. band is at the one k-point, and gives each image's distance of the guest from its start in Å, and its energy in eV. Of the other bands, an unfinished one was usually stopped as too high, so its top is no saddle, and one to no well ends under 0.05 eV below its top. band's_warnings are the program's own codes. estimated_change_at_a_relaxed_volume_eV comes from the pressures and the bulk modulus, and isn't included in any value.", "lab_check": "This missed its check. In 16 scored cases in glasses of metals alone, the main method's mean barrier was on average 48% from the measured activation energy of diffusion (Hahn et al., 1987; Dörner and Mehrer, 1991; Sharma et al., 1994; Faupel et al., 2003; Rigoni et al., 2024), and too low in all, where our mark was 20%. So these single hops' barriers and rates shouldn't be taken for those of long-range diffusion. Changes between guests in one glass were off by a mean of 0.18 eV, or 65% of their measured size, and 8 of the 8 over 0.3 eV had the right sign. Ag's mean barrier in CuZr was 32% over a doubtful measurement that we had set aside beforehand. No solution energy was checked.", "known_errors": "Sites differ, so in nitrides and carbides a case's mean solution energy has a standard error of about 0.24 eV (34% of its typical size), and its mean barrier one of 0.23 eV (18%). In other hosts those are 0.16 eV (26%) and 0.18 eV (16%). A missed path leaves a barrier too high, and a missed site leaves a solution energy too high and usually its barrier too low. A settling of the glass that no run exposed counts as binding, and leaves a solution energy too low. The later rounds of the search lowered the first round's top by over 0.1 eV in 161 of 791 voids. In 5% of hops the motion across the top is chiefly the host's, so the barrier of the guest's own step may differ. In 15 cases, a search twice as hard from another seed moved 90 solution energies by a mean of 0.24 eV (31% of their mean size): 22 down and 14 up by over 0.1 eV, and at worst by 2.0. It moved 88 barriers by a mean of 0.29 eV (22% of their mean size): 22 down and 24 up by over 0.1 eV, and at worst by 2.5. It moved those 15 cases' mean barriers by a mean of 0.16 eV (12% of their mean size). Going from the one k-point to the mesh moved 1309 barriers of voids and vacancies by a mean of 0.05 eV (5% of their mean size), and a 3×3×3 mesh then moved 16 voids' barriers by a mean of 0.02 eV (1% of their mean size). VASP's r²SCAN, on the same structures, differed from 23 barriers by a mean of 0.005 eV (0.5% of their mean size). The test of a top's order left 13 voids' barriers unchanged, 12 of them in metallic glasses. Three more, in trial cells of nitrides, gave no comparison, as the repeat found a lower start. No larger cell was tried.", "the_host": {"cells": "3 periodic cells with no surface, chosen from four or five for a low energy and no strong Bragg peak, though so small a cell can be partly ordered or demixed. Learned potentials quenched them from the melt (NEP89, under 1 GPa, at about 2 and 30 K/ps; PET-MAD-S 1.6 at about 60 K/ps). The learned PET-MAD-S 1.6 annealed each briefly and kept whichever of 520 or more local disturbances, swaps of unlike atoms among them, lowered it, and r²SCAN relaxed it to about zero stress. Such a glass can still settle further, and a deposited film can be more porous, less pure or crystalline.", "atoms_in_a_cell": {"Ni": 55, "W": 45}, "in_r²SCAN_without_spin": {"density_g_cm3": 14.75, "one_cell's_rough_bulk_modulus_GPa": 280, "states_at_the_Fermi_level_per_eV_and_atom": 0.85, "mean_Bader_charges_e": {"Ni": -0.38, "W": 0.46}}}, "over_the_voids": {"solution_energy_eV": {"count": 6, "mean": {"r²SCAN": 2.74, "PBEsol": 2.85, "RPBE": 2.79}, "r²SCAN's_range": [1.82, 4.09], "r²SCAN's_standard_error": 0.33, "methods'_agreement_beyond_0.05_eV": {"on_each_member's_sign": {"agree": 6, "disagree": 0}, "on_each_pair's_order": {"agree": 14, "disagree": 0, "too_close_to_tell": 1}}}, "barrier_eV": {"count": 6, "mean": {"r²SCAN": 1.86, "PBEsol": 1.9, "RPBE": 1.67}, "r²SCAN's_range": [0.76, 3.03], "r²SCAN's_standard_error": 0.33, "methods'_agreement_beyond_0.05_eV": {"on_each_member's_sign": {"agree": 6, "disagree": 0}, "on_each_pair's_order": {"agree": 15, "disagree": 0}}}, "top_over_the_element_eV": {"count": 6, "mean": {"r²SCAN": 4.6, "PBEsol": 4.75, "RPBE": 4.46}, "r²SCAN's_range": [3.4, 5.53], "r²SCAN's_standard_error": 0.31, "methods'_agreement_beyond_0.05_eV": {"on_each_member's_sign": {"agree": 6, "disagree": 0}, "on_each_pair's_order": {"agree": 14, "disagree": 1}}}}, "voids": [{"cell": 1, "took_the_site_of_a_host_atom": "Ni", "barrier_eV": {"PBEsol": 1.35, "RPBE": 1.22}, "end_over_start_eV": {"PBEsol": 0.77, "RPBE": 0.62}, "log10_of_the_hop's_rate_per_s": {"100 °C": {"r²SCAN": -5.8, "PBEsol": -5.4, "RPBE": -3.6, "spread": 2.2}, "400 °C": {"r²SCAN": 2.8, "PBEsol": 3.0, "RPBE": 4.0, "spread": 1.2}}, "in_r²SCAN": {"start's_distance_from_the_void_Å": 1.3, "at_the_start": {"neighbours": {"Ni": {"count": 9, "shortest_Å": 2.37, "mean_Å": 2.91}, "W": {"count": 7, "shortest_Å": 2.53, "mean_Å": 3.0}}, "charge_e": 0.72, "volume_Å³": 6.5, "moment_μB": 0.0}, "host_atoms_displaced_over_1_Å_at_the_start": {"Ni": 2}, "rise_in_the_cell's_pressure_on_insertion_GPa": 3.55, "estimated_change_at_a_relaxed_volume_eV": {"solution_energy": -0.19, "barrier": -0.09}, "at_the_top": {"neighbours": {"Ni": {"count": 6, "shortest_Å": 2.47, "mean_Å": 2.72}, "W": {"count": 6, "shortest_Å": 2.56, "mean_Å": 2.91}}, "charge_e": 0.73, "volume_Å³": 6.7, "moment_μB": 0.0}, "moving_most_across_the_top": "Ni, 4.3 Å from the guest", "at_the_end": {"neighbours": {"Ni": {"count": 5, "shortest_Å": 2.43, "mean_Å": 2.5}, "W": {"count": 7, "shortest_Å": 2.69, "mean_Å": 2.95}}, "charge_e": 0.71, "volume_Å³": 6.2, "moment_μB": 0.0}, "jump_Å": 2.25, "neighbours_left_behind": 8, "other_atoms_that_moved_over_1_Å": ["Ni 2.7", "Ni 2.6", "W 1.7"], "band": [[0.0, 0.0], [0.2, 0.3], [0.4, 1.18], [0.8, 1.38], [1.0, 1.09], [1.3, 1.13], [1.4, 1.37], [1.7, 1.33], [1.9, 1.3], [2.0, 0.86], [2.2, 0.68]], "other_bands'_tops_eV": ["1.39", "1.63 (unfinished)", "1.65 (unfinished)", "1.65 (unfinished)", "1.68 (unfinished)"], "moved_with_spin": false, "rise_in_the_cell's_pressure_from_start_to_top_GPa": 0.75}}, {"cell": 1, "took_the_site_of_a_host_atom": "Ni", "solution_energy_eV": {"r²SCAN": 2.99, "PBEsol": 3.09, "RPBE": 3.07}, "barrier_eV": {"r²SCAN": 2.55, "PBEsol": 2.66, "RPBE": 2.14}, "top_over_the_element_eV": {"r²SCAN": 5.53, "PBEsol": 5.75, "RPBE": 5.22}, "end_over_start_eV": {"r²SCAN": 0.99, "PBEsol": 0.95}, "log10_of_the_hop's_rate_per_s": {"100 °C": {"r²SCAN": -21.5, "PBEsol": -23.1, "RPBE": -16.1, "spread": 7.0}, "400 °C": {"r²SCAN": -5.9, "PBEsol": -6.8, "RPBE": -2.9, "spread": 3.9}}, "in_r²SCAN": {"start's_distance_from_the_void_Å": 1.9, "at_the_start": {"neighbours": {"Ni": {"count": 4, "shortest_Å": 2.61, "mean_Å": 2.7}, "W": {"count": 10, "shortest_Å": 2.6, "mean_Å": 2.97}}, "charge_e": 0.72, "volume_Å³": 6.3, "moment_μB": 0.0, "cell's_moment_μB": 1.5, "atoms_near": "W 0.12 -2.14 1.46; Ni -1.44 1.78 1.26; Ni 2.21 -1.50 0.23; Ni -1.46 -1.69 -1.51; W -2.73 0.22 -0.28; W 0.94 2.57 0.35; W 1.70 1.15 -1.88; Ni -1.16 2.19 -1.31; W 0.99 -2.02 -1.86; W 0.31 0.75 2.81; W -0.81 0.45 -2.82; W 2.99 0.93 0.53; W -2.04 -0.44 2.45"}, "host_atoms_displaced_over_1_Å_at_the_start": {"Ni": 7, "W": 1}, "rise_in_the_cell's_pressure_on_insertion_GPa": 3.31, "estimated_change_at_a_relaxed_volume_eV": {"solution_energy": -0.16, "barrier": -0.33}, "at_the_top": {"neighbours": {"Ni": {"count": 4, "shortest_Å": 2.5, "mean_Å": 2.81}, "W": {"count": 9, "shortest_Å": 2.67, "mean_Å": 3.06}}, "charge_e": 0.74, "volume_Å³": 7.1, "moment_μB": 0.0}, "moving_most_across_the_top": "W, 3.2 Å from the guest", "at_the_end": {"neighbours": {"Ni": {"count": 6, "shortest_Å": 2.32, "mean_Å": 2.68}, "W": {"count": 8, "shortest_Å": 2.79, "mean_Å": 2.95}}, "charge_e": 0.73, "volume_Å³": 6.3, "moment_μB": 0.0}, "jump_Å": 2.85, "neighbours_left_behind": 7, "other_atoms_that_moved_over_1_Å": ["Ni 2.8", "W 2.7", "W 2.7"], "band": [[0.0, 0.0], [0.2, 0.65], [0.5, 1.62], [0.9, 2.24], [1.2, 2.16], [1.4, 2.22], [1.6, 2.46], [1.9, 2.23], [2.3, 1.73], [2.7, 1.05], [2.9, 0.78]], "other_bands'_tops_eV": ["2.68", "2.77", "2.80 (unfinished)", "3.54 (unfinished)", "4.78 (unfinished)", "2.63 (unfinished)"], "moved_with_spin": false, "rise_in_the_cell's_pressure_from_start_to_top_GPa": 2.51}}, {"cell": 2, "took_the_site_of_a_host_atom": "Ni", "solution_energy_eV": {"r²SCAN": 2.13, "PBEsol": 2.21, "RPBE": 2.22}, "barrier_eV": {"r²SCAN": 3.03, "PBEsol": 3.16, "RPBE": 2.83}, "top_over_the_element_eV": {"r²SCAN": 5.16, "PBEsol": 5.38, "RPBE": 5.05}, "end_over_start_eV": {"r²SCAN": 0.79, "RPBE": 0.72}, "log10_of_the_hop's_rate_per_s": {"100 °C": {"r²SCAN": -28.1, "PBEsol": -29.8, "RPBE": -25.4, "spread": 4.4}, "400 °C": {"r²SCAN": -9.6, "PBEsol": -10.5, "RPBE": -8.1, "spread": 2.4}}, "in_r²SCAN": {"start's_distance_from_the_void_Å": 1.3, "at_the_start": {"neighbours": {"Ni": {"count": 6, "shortest_Å": 2.39, "mean_Å": 2.68}, "W": {"count": 9, "shortest_Å": 2.69, "mean_Å": 3.01}}, "charge_e": 0.72, "volume_Å³": 6.3, "moment_μB": 0.0, "atoms_near": "Ni -1.75 0.19 1.62; Ni -1.79 -1.90 -0.23; Ni -2.54 0.33 -0.75; Ni 0.48 -2.53 0.74; W 0.51 1.61 2.09; Ni -0.92 1.87 -1.75; W 2.49 -1.09 0.19; W 1.33 0.58 -2.31; W -1.12 -0.53 -2.58; Ni 2.65 1.41 0.17; W 0.40 -2.47 -1.71; W -1.66 2.57 0.50; W 0.85 -1.07 2.83; W 0.96 3.04 -0.32; W -1.79 -2.17 2.24"}, "host_atoms_displaced_over_1_Å_at_the_start": {"Ni": 1}, "rise_in_the_cell's_pressure_on_insertion_GPa": 2.96, "estimated_change_at_a_relaxed_volume_eV": {"solution_energy": -0.13, "barrier": -0.21}, "at_the_top": {"neighbours": {"Ni": {"count": 6, "shortest_Å": 2.19, "mean_Å": 2.7}, "W": {"count": 9, "shortest_Å": 2.76, "mean_Å": 3.16}}, "charge_e": 0.74, "volume_Å³": 6.6, "moment_μB": 0.0}, "moving_most_across_the_top": "Ni, 2.2 Å from the guest", "at_the_end": {"neighbours": {"Ni": {"count": 7, "shortest_Å": 2.39, "mean_Å": 2.66}, "W": {"count": 6, "shortest_Å": 2.54, "mean_Å": 2.82}}, "charge_e": 0.71, "volume_Å³": 6.1, "moment_μB": 0.0}, "jump_Å": 2.09, "neighbours_left_behind": 7, "other_atoms_that_moved_over_1_Å": ["Ni 2.7"], "band": [[0.0, 0.0], [0.0, 0.2], [0.1, 0.77], [0.3, 1.99], [0.5, 2.62], [0.7, 3.05], [1.2, 2.9], [1.6, 2.78], [1.9, 2.35], [2.1, 1.15], [2.1, 0.8]], "other_bands'_tops_eV": ["4.38 (unfinished)", "4.88 (unfinished)"], "moved_with_spin": false, "rise_in_the_cell's_pressure_from_start_to_top_GPa": 1.81}}, {"cell": 2, "took_the_site_of_a_host_atom": "W", "solution_energy_eV": {"r²SCAN": 1.82, "PBEsol": 1.89, "RPBE": 1.82}, "barrier_eV": {"r²SCAN": 1.58, "PBEsol": 1.62, "RPBE": 1.45}, "top_over_the_element_eV": {"r²SCAN": 3.4, "PBEsol": 3.51, "RPBE": 3.27}, "end_over_start_eV": {"r²SCAN": 0.19, "PBEsol": 0.16, "RPBE": 0.29}, "log10_of_the_hop's_rate_per_s": {"100 °C": {"r²SCAN": -8.4, "PBEsol": -9.0, "RPBE": -6.7, "spread": 2.3}, "400 °C": {"r²SCAN": 1.3, "PBEsol": 1.0, "RPBE": 2.3, "spread": 1.3}}, "in_r²SCAN": {"start's_distance_from_the_void_Å": 3.5, "at_the_start": {"neighbours": {"Ni": {"count": 7, "shortest_Å": 2.51, "mean_Å": 2.68}, "W": {"count": 6, "shortest_Å": 2.7, "mean_Å": 3.01}}, "charge_e": 0.73, "volume_Å³": 6.6, "moment_μB": 0.0, "atoms_near": "Ni -0.94 0.62 2.25; Ni 0.76 -1.33 2.00; Ni 1.79 1.76 -0.48; Ni 1.87 -0.28 -1.82; Ni -0.06 1.20 -2.38; W -2.31 -1.36 -0.25; Ni 1.49 1.02 2.06; W 2.75 -0.42 0.49; W -2.42 1.39 -0.66; W -0.42 -1.28 -2.61; Ni -0.46 -3.06 -0.58; W -0.33 3.16 -0.68; Ni 0.04 2.90 1.96; W 2.02 -2.69 -1.00; Ni -3.23 0.24 1.52"}, "host_atoms_displaced_over_1_Å_at_the_start": {"Ni": 1, "W": 2}, "rise_in_the_cell's_pressure_on_insertion_GPa": 3.25, "estimated_change_at_a_relaxed_volume_eV": {"solution_energy": -0.16, "barrier": -0.08}, "at_the_top": {"neighbours": {"Ni": {"count": 8, "shortest_Å": 2.38, "mean_Å": 2.73}, "W": {"count": 6, "shortest_Å": 2.68, "mean_Å": 3.0}}, "charge_e": 0.73, "volume_Å³": 6.5, "moment_μB": 0.0, "atoms_near": "Ni -0.43 0.01 2.34; Ni 1.63 0.32 -1.82; Ni -1.05 1.92 1.20; W -2.58 -0.67 -0.25; Ni -0.80 -2.47 -0.68; W 2.65 0.29 0.52; Ni 1.39 2.35 -0.44; W -0.78 -0.69 -2.65; Ni -0.36 1.81 -2.25; Ni 1.22 1.72 2.06; W 1.86 -2.10 -1.05; Ni 0.77 -2.91 1.06; W -1.59 -2.18 1.92; W -2.75 2.03 -0.62"}, "moving_most_across_the_top": "Ni, 2.4 Å from the guest", "at_the_end": {"neighbours": {"Ni": {"count": 5, "shortest_Å": 2.48, "mean_Å": 2.66}, "W": {"count": 8, "shortest_Å": 2.65, "mean_Å": 2.94}}, "charge_e": 0.73, "volume_Å³": 6.4, "moment_μB": 0.0}, "jump_Å": 2.07, "neighbours_left_behind": 6, "other_atoms_that_moved_over_1_Å": ["Ni 2.8", "Ni 2.7"], "band": [[0.0, 0.0], [0.1, 0.12], [0.4, 0.51], [0.6, 1.15], [0.7, 1.53], [1.0, 1.48], [1.3, 1.39], [1.5, 1.03], [1.8, 0.71], [2.0, 0.28], [2.1, 0.13]], "other_bands'_tops_eV": ["2.37 (unfinished)", "4.78 (unfinished)"], "moved_with_spin": false, "rise_in_the_cell's_pressure_from_start_to_top_GPa": 0.73}}, {"cell": 3, "took_the_site_of_a_host_atom": "Ni", "solution_energy_eV": {"r²SCAN": 4.09, "PBEsol": 4.22, "RPBE": 4.12}, "barrier_eV": {"r²SCAN": 0.76, "PBEsol": 0.76, "RPBE": 0.67}, "top_over_the_element_eV": {"r²SCAN": 4.86, "PBEsol": 4.98, "RPBE": 4.79}, "end_over_start_eV": {"r²SCAN": 0.58, "PBEsol": 0.54, "RPBE": 0.48}, "log10_of_the_hop's_rate_per_s": {"100 °C": {"r²SCAN": 2.6, "PBEsol": 2.6, "RPBE": 3.8, "spread": 1.2}, "400 °C": {"r²SCAN": 7.4, "PBEsol": 7.5, "RPBE": 8.1, "spread": 0.7}}, "host_settled_by_eV": {"r²SCAN": 0.02}, "in_r²SCAN": {"start's_distance_from_the_void_Å": 1.9, "at_the_start": {"neighbours": {"Ni": {"count": 7, "shortest_Å": 2.48, "mean_Å": 2.79}, "W": {"count": 7, "shortest_Å": 2.74, "mean_Å": 2.84}}, "charge_e": 0.72, "volume_Å³": 6.3, "moment_μB": 0.0, "atoms_near": "Ni 2.32 -0.74 0.47; Ni -1.21 -0.58 2.22; Ni 0.66 0.25 -2.51; Ni 1.28 0.13 2.36; W 0.11 2.65 -0.66; W -1.75 -2.13 0.11; W 0.79 -2.55 -0.68; W -1.93 1.10 -1.63; W -0.47 1.86 2.03; Ni -1.02 -1.35 -2.34; Ni 2.05 1.89 1.13; W 0.37 -2.33 1.92; W 2.67 1.04 -1.05; Ni -2.47 2.01 0.62; Ni -3.44 -0.04 0.05; Ni 2.68 -1.30 -1.78"}, "host_atoms_displaced_over_1_Å_at_the_start": {"Ni": 2}, "rise_in_the_cell's_pressure_on_insertion_GPa": 3.83, "estimated_change_at_a_relaxed_volume_eV": {"solution_energy": -0.24, "barrier": 0.0}, "at_the_top": {"neighbours": {"Ni": {"count": 8, "shortest_Å": 2.36, "mean_Å": 2.77}, "W": {"count": 7, "shortest_Å": 2.51, "mean_Å": 2.94}}, "charge_e": 0.71, "volume_Å³": 6.1, "moment_μB": 0.0, "atoms_near": "Ni 2.34 -0.02 -0.30; Ni 0.09 -0.66 2.33; W -0.94 -2.29 -0.40; Ni -1.58 2.08 0.14; W -1.03 1.17 -2.10; Ni -2.57 -0.05 -0.49; W 0.58 2.00 1.64; W 1.09 2.59 -0.97; Ni -1.73 0.82 2.28; W 1.60 -2.24 -1.20; Ni 2.27 0.23 1.96; Ni -0.19 -1.27 -2.80; Ni 1.52 0.36 -2.68; W 1.27 -2.49 1.37"}, "moving_most_across_the_top": "Ni, 2.4 Å from the guest", "at_the_end": {"neighbours": {"Ni": {"count": 9, "shortest_Å": 2.31, "mean_Å": 2.75}, "W": {"count": 5, "shortest_Å": 2.58, "mean_Å": 2.8}}, "charge_e": 0.71, "volume_Å³": 6.1, "moment_μB": 0.0}, "jump_Å": 3.28, "neighbours_left_behind": 9, "other_atoms_that_moved_over_1_Å": ["Ni 3.0", "Ni 2.2", "Ni 1.2"], "band": [[0.0, 0.0], [0.1, 0.17], [1.0, 0.73], [1.5, 0.33], [1.8, 0.38], [1.7, 0.2], [1.6, 0.47], [1.9, 0.65], [2.2, 0.68], [2.8, 0.68], [3.3, 0.57]], "band's_warnings": ["neb_end_point"], "other_bands'_tops_eV": ["1.01", "1.36 (unfinished)", "1.50 (unfinished)", "1.58 (unfinished)", "2.60 (unfinished)"], "moved_with_spin": false, "rise_in_the_cell's_pressure_from_start_to_top_GPa": 0.04}}, {"cell": 3, "took_the_site_of_a_host_atom": "Ni", "solution_energy_eV": {"r²SCAN": 2.4, "PBEsol": 2.62, "RPBE": 2.49}, "barrier_eV": {"r²SCAN": 1.87, "PBEsol": 1.86, "RPBE": 1.72}, "top_over_the_element_eV": {"r²SCAN": 4.27, "PBEsol": 4.48, "RPBE": 4.21}, "end_over_start_eV": {"r²SCAN": 1.12, "PBEsol": 1.1, "RPBE": 0.91}, "log10_of_the_hop's_rate_per_s": {"100 °C": {"r²SCAN": -12.4, "PBEsol": -12.2, "RPBE": -10.3, "spread": 2.1}, "400 °C": {"r²SCAN": -0.9, "PBEsol": -0.8, "RPBE": 0.3, "spread": 1.2}}, "in_r²SCAN": {"start's_distance_from_the_void_Å": 1.5, "at_the_start": {"neighbours": {"Ni": {"count": 9, "shortest_Å": 2.52, "mean_Å": 2.73}, "W": {"count": 6, "shortest_Å": 2.93, "mean_Å": 3.03}}, "charge_e": 0.75, "volume_Å³": 6.6, "moment_μB": 0.0, "atoms_near": "Ni -1.87 1.50 -0.78; Ni 0.06 0.31 2.59; Ni 0.48 1.90 -1.76; Ni 2.17 0.27 1.50; Ni 0.04 -1.94 -1.84; Ni -1.16 -0.07 -2.52; Ni 1.42 -0.03 -2.47; Ni -1.92 1.32 1.69; W -2.35 -1.63 -0.64; W 0.97 -1.89 2.05; W 2.40 -1.63 -0.63; Ni -0.05 -3.00 0.29; W 0.37 2.99 0.44; W -1.93 -1.30 2.04; W 2.99 0.95 -0.69"}, "host_atoms_displaced_over_1_Å_at_the_start": {"Ni": 2}, "rise_in_the_cell's_pressure_on_insertion_GPa": 3.99, "estimated_change_at_a_relaxed_volume_eV": {"solution_energy": -0.23, "barrier": 0.01}, "at_the_top": {"neighbours": {"Ni": {"count": 8, "shortest_Å": 2.26, "mean_Å": 2.75}, "W": {"count": 7, "shortest_Å": 2.48, "mean_Å": 3.06}}, "charge_e": 0.71, "volume_Å³": 6.2, "moment_μB": 0.0}, "moving_most_across_the_top": "W, 4.8 Å from the guest", "at_the_end": {"neighbours": {"Ni": {"count": 8, "shortest_Å": 2.48, "mean_Å": 2.78}, "W": {"count": 7, "shortest_Å": 2.61, "mean_Å": 2.95}}, "charge_e": 0.73, "volume_Å³": 6.4, "moment_μB": 0.0}, "jump_Å": 2.41, "neighbours_left_behind": 7, "other_atoms_that_moved_over_1_Å": ["Ni 2.7", "Ni 2.3", "W 2.1", "Ni 1.7", "W 1.2", "Ni 1.1", "Ni 1.1"], "band": [[0.0, 0.0], [0.2, 0.17], [0.5, 0.91], [0.9, 1.75], [1.3, 1.92], [1.6, 1.94], [1.8, 1.82], [2.2, 1.36], [2.4, 1.02], [2.4, 1.31], [2.4, 1.25]], "band's_warnings": ["neb_end_point"], "other_bands'_tops_eV": ["2.65 (unfinished)", "3.53 (unfinished)"], "moved_with_spin": false, "rise_in_the_cell's_pressure_from_start_to_top_GPa": -0.06}}], "run_times": ["a search for paths on the learned potential PET-MAD-S 1.6 (101 atoms): 2,949 s on 16 vCPUs (Intel Xeon).", "r²SCAN relaxations and elastic bands in our DFT code, for a guest in a void, 12 runs (101 atoms): 30 to 95 s each on one H100.", "searches for saddles and their ends with a learned potential, and not DFT, 6 runs (101 atoms): 4 to 117 s each on one shared H100.", "searches for lower electronic states, and single points in r²SCAN, PBEsol and RPBE, in our DFT code, 8 runs (100 to 101 atoms): 39 to 132 s each on one H100.", "a search for paths on the learned potential PET-MAD-S 1.6 (101 atoms): 3,043 s on 4 vCPUs (AMD EPYC).", "r²SCAN relaxation of an element's crystal in our DFT code (1 atoms): 8 s on 8 vCPUs (AMD EPYC).", "PBEsol relaxation of an element's crystal in our DFT code (1 atoms): 6 s on 8 vCPUs (AMD EPYC).", "RPBE relaxation of an element's crystal in our DFT code (1 atoms): 7 s on 8 vCPUs (AMD EPYC).", "searches for lower electronic states, and single points in r²SCAN, PBEsol and RPBE, in our DFT code, 2 runs (100 atoms): 46 to 49 s each on one H200."]}